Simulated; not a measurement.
{"formula": "CoNi4Zn3", "space_group": "P4/mmm", "property": "plasma frequency and Fermi velocity", "method": {"name": "r²SCAN", "program": "The DFT code and BoltzTraP2 26.3.1", "known_error": "In our tests on 28 metals, its plasma frequencies missed the measured ones by 13% in the median and were mostly too high, most of all in the magnets Fe and FeSn, at 1.7 and 2.6 times the measured."}, "notes": ["BoltzTraP2 interpolated the bands from 840 irreducible k-points. The sums over the Fermi surface are at 300 K, without spin–orbit coupling. The plasma frequency is Drude's, unscreened. All electrons are taken to have one mean free path λ, which isn't calculated. Correlations that make electrons heavier are left out.", "These are the figures of the magnetic order that is given, and can change much with that order.", "The remaining notes are on the crystal's structure and ground state.", "r²SCAN puts the magnetic metals Cr, Fe and Co too low in energy beside many of their compounds, so one that has been made can seem unstable, most of all where that element is among its competing phases.", "r²SCAN can give a metal moments that are too large, or that the real one lacks, and can choose the wrong order."], "caution": "The crystal's structure or ground state is in some doubt; see the notes after the results.", "values": {"plasma_frequency_eV": 4.53, "rms_fermi_velocity_1e5_m_per_s": 4.44, "resistivity_times_mean_free_path_1e-16_ohm_m2": 11.6, "lowest_plasma_frequency_eV": 3.62, "highest_plasma_frequency_eV": 4.93, "resistivity_times_mean_free_path_along_best_axis_1e-16_ohm_m2": 9.5, "resistivity_times_mean_free_path_along_worst_axis_1e-16_ohm_m2": 20.5}, "structure": {"cell": {"a": 2.603, "c": 13.41}, "sites": [["Co", "1a", 0, 0, 0], ["Ni", "2h", 0.5, 0.5, 0.1196], ["Ni", "2h", 0.5, 0.5, 0.3746], ["Zn", "1b", 0, 0, 0.5], ["Zn", "2g", 0, 0, 0.2488]], "relaxed_in": "r²SCAN", "starting_structure": "a calculated one from the Alexandria database"}, "ground_state": {"method": "r²SCAN", "program": "dft", "energy_above_hull_meV_per_atom": 33, "magnetic_order": "antiferromagnetic", "kind_of_order_is_decided_in_this_method": false}, "notes_on_the_results": {"notes": ["The plasma frequency is 4.93 eV in the ab plane and 3.62 along c, with a root mean square of 4.53. On their own k-mesh, these sums have 0.45 states per eV and atom at the Fermi level.", "The resistivity times λ is 9.50 × 10⁻¹⁶ Ω m² in the ab plane and 20.5 along c, with a harmonic mean of 11.6.", "The remaining notes are on the crystal's structure and ground state.", "The magnetic order is undecided, since the lowest states are too close to rank with confidence."]}, "run_times": {"this_property": ["r²SCAN single point with band energies, 9 runs (16 atoms, 484 k-points, spin-polarised): from 23 s (bands at 64 k-points) to 75 s (bands at 320 k-points) on 16 vCPUs (AMD EPYC), summing to 8.2 min.", "BoltzTraP2, band interpolation and Boltzmann transport, 4 runs (16 atoms, 42 bands): from 6 s (155 irreducible k-points) to 13 s (840 irreducible k-points) on 4 vCPUs (AMD EPYC), summing to 36 s.", "Together these used 2.2 vCPU-hours."]}}